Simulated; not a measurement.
{"formula": "Ca4TbO(BO3)3", "space_group": "Cm", "property": "Raman spectrum", "method": {"name": "harmonic modes at Γ, from force constants, Born charges and Raman tensors by perturbation theory in r²SCAN, with Placzek's formula for a powder's areas at 532 nm and 300 K, off resonance", "program": "Our DFT code, with our own scripts for the modes, their symmetries and their areas", "known_error": "In our tests on 40 insulators, half of 110 measured Raman lines were met within 1.4%, and nine in ten within 7%; the line of largest area was the one that is measured strongest in 8 of 10 crystals (whose spectra we took from memory), and no efficiency was set against a measured one."}, "notes": ["Strongest means of largest area. Widths aren't calculated, and a narrow line may stand taller.", "Only a few kinds of bond are examined in naming a mode's motion, so it may also stretch others.", "Our tests of these vibrations against measurement had no crystal with a partly filled 4f shell in the core.", "Stability away from Γ wasn't calculated.", "The remaining notes are on the crystal's structure and ground state.", "Tb is calculated as trivalent, with its 4f electrons held in the core, so their moment and levels are left out. Its PAW file is pslibrary's, regenerated with an added f projector that was set by agreement with VASP.", "Tb's filled 4f level can really lie above the anions' bands, and narrow the gap greatly.", "The gap in r²SCAN is usually too narrow, unless a real 4f level lies inside it."], "values": {"lines_allowed_by_symmetry": 51, "strongest_line_cm-1": 939, "strongest_line_percent_of_area": 14, "strongest_line_efficiency_1e-9_per_cm_per_sr": 11, "total_efficiency_1e-9_per_cm_per_sr": 78, "lines": [{"frequency_cm-1": 50, "symmetry": "A″", "area_percent_of_strongest": null, "kinetic_energy_and_motion": "O 48%, Ca 29%, Tb 23%"}, {"frequency_cm-1": 95, "symmetry": "A′", "area_percent_of_strongest": 10, "kinetic_energy_and_motion": "Tb 52%, O 27%, Ca 18%"}, {"frequency_cm-1": 106, "symmetry": "A″", "area_percent_of_strongest": 13, "kinetic_energy_and_motion": "Ca 61%, O 37%"}, {"frequency_cm-1": 112, "symmetry": "A′", "area_percent_of_strongest": 22, "kinetic_energy_and_motion": "Ca 57%, O 33%"}, {"frequency_cm-1": 127, "symmetry": "A′", "area_percent_of_strongest": 29, "kinetic_energy_and_motion": "O 42%, Ca 26%, Tb 24%"}, {"frequency_cm-1": 134, "symmetry": "A″", "area_percent_of_strongest": 4, "kinetic_energy_and_motion": "O 46%, Ca 44%"}, {"frequency_cm-1": 143, "symmetry": "A″", "area_percent_of_strongest": 21, "kinetic_energy_and_motion": "Ca 64%, O 35%"}, {"frequency_cm-1": 152, "symmetry": "A′", "area_percent_of_strongest": 22, "kinetic_energy_and_motion": "Ca 53%, Tb 29%, O 16%"}, {"frequency_cm-1": 162, "symmetry": "A″", "area_percent_of_strongest": 2, "kinetic_energy_and_motion": "O 58%, Tb 24%"}, {"frequency_cm-1": 174, "symmetry": "A′", "area_percent_of_strongest": 13, "kinetic_energy_and_motion": "O 62%, Ca 35%"}, {"frequency_cm-1": 197, "symmetry": "A″", "area_percent_of_strongest": 4, "kinetic_energy_and_motion": "Ca 64%, O 30%"}, {"frequency_cm-1": 212, "symmetry": "A″", "area_percent_of_strongest": 6, "kinetic_energy_and_motion": "O 58%, Ca 32%"}, {"frequency_cm-1": 237, "symmetry": "A″", "area_percent_of_strongest": 9, "kinetic_energy_and_motion": "O 63%, Ca 25%; shifts BO₃ groups"}, {"frequency_cm-1": 243, "symmetry": "A′", "area_percent_of_strongest": 18, "kinetic_energy_and_motion": "O 53%, Ca 38%"}, {"frequency_cm-1": 246, "symmetry": "A″", "area_percent_of_strongest": 12, "kinetic_energy_and_motion": "O 55%, Ca 36%"}, {"frequency_cm-1": 248, "symmetry": "A′", "area_percent_of_strongest": 29, "kinetic_energy_and_motion": "O 72%, Ca 21%"}, {"frequency_cm-1": 253, "symmetry": "A′", "area_percent_of_strongest": 16, "kinetic_energy_and_motion": "O 73%; shifts BO₃ groups"}, {"frequency_cm-1": 260, "symmetry": "A′", "area_percent_of_strongest": 16, "kinetic_energy_and_motion": "O 54%, Ca 42%"}, {"frequency_cm-1": 271, "symmetry": "A″", "area_percent_of_strongest": 11, "kinetic_energy_and_motion": "O 82%, Ca 17%; turns BO₃ groups"}, {"frequency_cm-1": 281, "symmetry": "A′", "area_percent_of_strongest": 5, "kinetic_energy_and_motion": "Ca 61%, O 33%"}, {"frequency_cm-1": 293, "symmetry": "A′", "area_percent_of_strongest": 19, "kinetic_energy_and_motion": "Ca 46%, O 38%"}, {"frequency_cm-1": 295, "symmetry": "A″", "area_percent_of_strongest": 12, "kinetic_energy_and_motion": "O 57%, Ca 35%"}, {"frequency_cm-1": 298, "symmetry": "A″", "area_percent_of_strongest": 19, "kinetic_energy_and_motion": "O 64%, Ca 31%"}, {"frequency_cm-1": 301, "symmetry": "A′", "area_percent_of_strongest": 9, "kinetic_energy_and_motion": "O 61%, Ca 31%"}, {"frequency_cm-1": 302, "symmetry": "A″", "area_percent_of_strongest": 2, "kinetic_energy_and_motion": "O 48%, Ca 44%"}, {"frequency_cm-1": 308, "symmetry": "A′", "area_percent_of_strongest": 26, "kinetic_energy_and_motion": "O 66%, Ca 32%"}, {"frequency_cm-1": 311, "symmetry": "A″", "area_percent_of_strongest": 11, "kinetic_energy_and_motion": "O 73%, Ca 23%; turns BO₃ groups"}, {"frequency_cm-1": 322, "symmetry": "A′", "area_percent_of_strongest": 9, "kinetic_energy_and_motion": "O 60%, Ca 33%"}, {"frequency_cm-1": 329, "symmetry": "A″", "area_percent_of_strongest": 12, "kinetic_energy_and_motion": "O 54%, Ca 41%"}, {"frequency_cm-1": 338, "symmetry": "A′", "area_percent_of_strongest": 19, "kinetic_energy_and_motion": "O 69%, Ca 25%"}, {"frequency_cm-1": 379, "symmetry": "A″", "area_percent_of_strongest": 19, "kinetic_energy_and_motion": "O 88%"}, {"frequency_cm-1": 389, "symmetry": "A′", "area_percent_of_strongest": 49, "kinetic_energy_and_motion": "O 97%; stretches Tb–O"}, {"frequency_cm-1": 464, "symmetry": "A′", "area_percent_of_strongest": 14, "kinetic_energy_and_motion": "O 94%; stretches Tb–O"}, {"frequency_cm-1": 589, "symmetry": "A″", "area_percent_of_strongest": 5, "kinetic_energy_and_motion": "O 90%; bends BO₃ groups"}, {"frequency_cm-1": 597, "symmetry": "A″", "area_percent_of_strongest": 8, "kinetic_energy_and_motion": "O 90%; bends BO₃ groups"}, {"frequency_cm-1": 601, "symmetry": "A′", "area_percent_of_strongest": 1, "kinetic_energy_and_motion": "O 89%; bends BO₃ groups"}, {"frequency_cm-1": 610, "symmetry": "A′", "area_percent_of_strongest": 15, "kinetic_energy_and_motion": "O 91%; bends BO₃ groups"}, {"frequency_cm-1": 622, "symmetry": "A″", "area_percent_of_strongest": 1, "kinetic_energy_and_motion": "O 93%; bends BO₃ groups"}, {"frequency_cm-1": 630, "symmetry": "A′", "area_percent_of_strongest": 5, "kinetic_energy_and_motion": "O 90%; bends BO₃ groups"}, {"frequency_cm-1": 738, "symmetry": "A′", "area_percent_of_strongest": "<1", "kinetic_energy_and_motion": "B 79%, O 21%; bends BO₃ groups"}, {"frequency_cm-1": 745, "symmetry": "A″", "area_percent_of_strongest": "<1", "kinetic_energy_and_motion": "B 80%, O 20%; bends BO₃ groups"}, {"frequency_cm-1": 747, "symmetry": "A′", "area_percent_of_strongest": 3, "kinetic_energy_and_motion": "B 78%, O 21%; bends BO₃ groups"}, {"frequency_cm-1": 937, "symmetry": "A″", "area_percent_of_strongest": 2, "kinetic_energy_and_motion": "O 99%; stretches B–O symmetrically"}, {"frequency_cm-1": 939, "symmetry": "A′", "area_percent_of_strongest": 100, "kinetic_energy_and_motion": "O 99%; stretches B–O symmetrically"}, {"frequency_cm-1": 950, "symmetry": "A′", "area_percent_of_strongest": 48, "kinetic_energy_and_motion": "O 100%; stretches B–O symmetrically"}, {"frequency_cm-1": 1231, "symmetry": "A′", "area_percent_of_strongest": 8, "kinetic_energy_and_motion": "B 75%, O 25%; stretches B–O antisymmetrically"}, {"frequency_cm-1": 1257, "symmetry": "A″", "area_percent_of_strongest": 1, "kinetic_energy_and_motion": "B 75%, O 25%; stretches B–O antisymmetrically"}, {"frequency_cm-1": 1272, "symmetry": "A′", "area_percent_of_strongest": 1, "kinetic_energy_and_motion": "B 73%, O 27%; stretches B–O antisymmetrically"}, {"frequency_cm-1": 1291, "symmetry": "A″", "area_percent_of_strongest": "<1", "kinetic_energy_and_motion": "B 75%, O 25%; stretches B–O antisymmetrically"}, {"frequency_cm-1": 1314, "symmetry": "A′", "area_percent_of_strongest": 10, "kinetic_energy_and_motion": "B 72%, O 28%; stretches B–O antisymmetrically"}, {"frequency_cm-1": 1354, "symmetry": "A″", "area_percent_of_strongest": 1, "kinetic_energy_and_motion": "B 70%, O 29%; stretches B–O antisymmetrically"}], "optical_modes_by_where_symmetry_allows_them": {"Raman and infrared": "27A′ + 24A″"}, "mean_electronic_permittivity": 3.03}, "structure": {"cell": {"a": 8.064, "b": 15.968, "c": 3.536, "beta": 101.28}, "sites": [["Ca", "4b", 0, 0.1122, 0], ["Ca", "4b", 0.1215, 0.3171, 0.3268], ["Tb", "2a", 0.3605, 0, 0.6739], ["B", "2a", 0.7324, 0, 0.3723], ["B", "4b", 0.309, 0.1938, 0.7545], ["O", "2a", 0.1879, 0, 0.0945], ["O", "2a", 0.5581, 0, 0.2757], ["O", "4b", 0.1508, 0.1722, 0.5574], ["O", "4b", 0.3188, 0.4252, 0.4205], ["O", "4b", 0.3298, 0.2683, 0.9521], ["O", "4b", 0.4458, 0.1414, 0.75]], "relaxed_in": "r²SCAN", "starting_structure": "a calculated one from the Open Quantum Materials Database"}, "ground_state": {"method": "r²SCAN", "program": "our DFT code", "energy_above_hull_meV_per_atom": 2, "magnetic_order_without_4f_moments": "none"}, "notes_on_the_results": {"notes": ["Its lines under 50 cm⁻¹ aren't counted among the strongest, in the shares or in the efficiencies. They lie close to the laser's own line, and their areas go nearly as the inverse square of an unsure frequency. As calculated, and in percent of the strongest line above 50 cm⁻¹, the area is 20 at 50 cm⁻¹.", "In the vibration at 939 cm⁻¹, with the largest move of an atom taken as 0.1 Å, the first-order changes of length include 0.00 to +0.12 Å for B–O (1.37 to 1.39 Å long), −0.04 to 0.00 Å for Tb–O (2.23 to 2.40 Å long, and changing most at 2.36) and −0.09 to +0.02 Å for Ca–O (2.31 to 2.62 Å long, and changing most at 2.31).", "For the three strongest lines above 50 cm⁻¹, the sites with at least 15% of the kinetic energy are: O5 (33%), O3 (33%) and O6 (33%) in the A′ line at 939 cm⁻¹; O1 (87%) in the A′ line at 389 cm⁻¹; O4 (64%) and O2 (35%) in the A′ line at 950 cm⁻¹. An element's sites are numbered in the structure's order.", "Polar modes are given at their transverse frequencies, with only the Raman area that is scattered within about 15 cm⁻¹ of those. Their longitudinal and oblique waves scatter at other frequencies, up to 1363 cm⁻¹, and are left out of the lines, the total and the shares."]}, "run_times": {"this_property": ["Our DFT code, r²SCAN DFPT Γ-point phonons, permittivity and Born charges with their ground state (18 atoms, 48 k-points): 8.3 min on 16 vCPUs (AMD EPYC).", "Our DFT code, r²SCAN DFPT Raman tensors and χ⁽²⁾ with their ground state (18 atoms, 20 k-points, 24-point k-mesh for the field's response in a reduced basis): 7.2 min on 16 vCPUs (AMD EPYC).", "Together these used 4.1 vCPU-hours."]}}